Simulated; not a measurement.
{"formula": "Sr2Ga2SiO7", "space_group": "P2_1", "property": "relaxed structure and formation energy", "method": {"name": "r²SCAN", "program": "dft", "known_error": "On oxides and halides in our tests, it missed measured formation enthalpies by 0.07 eV per atom and volumes by 1% on average. Its competing phases and elements may have used any of our builds. Put on one zero, their energies agreed within 0.13 meV per atom in nine of ten, but about one magnetic run in fifty ended in another state."}, "notes": ["A learned potential took the relaxation's first steps, and DFT finished it. No distortion of lower symmetry was looked for, except any that an order of spins or orbitals brings, so the crystal may be unstable against one.", "The hull is built from a list of measured and predicted phases of these elements, in the same method. Most of those were relaxed by a learned potential and then loosely by DFT, which in a few left the potential's cell as it was.", "A label such as Sr1 counts that element's sites, in the structure's order.", "Our list of phases has no other structure of this formula, so none was compared.", "The gap in r²SCAN is typically 20 to 30% too narrow, by our tests."], "values": {"formation_energy_eV_per_atom": -2.826, "energy_above_hull_meV_per_atom": 0, "cohesive_energy_eV_per_atom": 5.64, "band_gap_eV": 4.18, "gap_is_direct": false, "least_direct_gap_eV": 4.31, "density_g_per_cm3": 4.47, "volume_Å3_per_atom": 14.09, "magnetic_order": "none", "dimensions_of_bonding": 3, "is_polar": true, "nearest_neighbours_Å": {"Si–O": 1.6, "Ga–O": 1.78, "Sr–O": 2.48}, "neighbours": {"Sr1": "8 O at 2.55 to 2.89 Å", "Sr2": "8 O at 2.48 to 3.13 Å", "Ga1 and Ga2": "4 O at 1.78 to 1.87 Å [GaO₄ tetrahedron, angles 98 to 121°]", "Si": "4 O at 1.60 to 1.66 Å [SiO₄ tetrahedron, angles 103 to 116°]", "O1": "1 Ga at 1.78 Å and 3 Sr (1 at 2.48, 1 at 2.55 and 1 at 2.57 Å)", "O2": "1 Si at 1.60 Å and 3 Sr (1 at 2.58, 1 at 2.78 and 1 at 2.81 Å)", "O3 and O4": "2 Ga at 1.82 to 1.86 Å (114 to 115° apart) and 2 Sr at 2.56 to 2.87 Å", "O5": "1 Si at 1.66 Å, 1 Ga at 1.86 Å (Si–O–Ga 120°) and 2 Sr at 2.60 and 2.89 Å", "O6": "1 Si at 1.65 Å, 1 Ga at 1.86 Å (Si–O–Ga 121°) and 2 Sr at 2.59 and 3.13 Å", "O7": "1 Si at 1.64 Å, 1 Ga at 1.87 Å (Si–O–Ga 132°) and 2 Sr at 2.56 and 2.58 Å"}, "shortest_distances_of_other_pairs_Å": {"Ga–Si": 3.05, "Ga–Ga": 3.1, "Sr–Ga": 3.26, "Sr–Si": 3.28, "Sr–Sr": 3.66}, "lowest_mixture_of_other_formulas": [{"formula": "SrGa2O4", "space_group": "P2_1/c", "share_of_atoms": 0.583, "formation_energy_eV_per_atom": -2.46, "structure_is_from": "the Materials Project"}, {"formula": "SrSiO3", "space_group": "C2/c", "share_of_atoms": 0.417, "formation_energy_eV_per_atom": -3.271, "structure_is_from": "the Materials Project"}], "energy_above_that_mixture_meV_per_atom": -28}, "structure": {"cell": {"a": 5.315, "b": 7.971, "c": 7.98, "beta": 90.33}, "sites": [["Sr", "2a", -0.0002, 0, 0.4043], ["Sr", "2a", 0.0168, 0.3218, 0.0779], ["Ga", "2a", 0.4714, 0.5239, 0.893], ["Ga", "2a", 0.4982, 0.6654, 0.2556], ["Si", "2a", 0.4515, 0.8078, 0.6088], ["O", "2a", 0.194, 0.0238, 0.1134], ["O", "2a", 0.2477, 0.3069, 0.3954], ["O", "2a", 0.2985, 0.3342, 0.8189], ["O", "2a", 0.3015, 0.5823, 0.087], ["O", "2a", 0.3097, 0.7487, 0.433], ["O", "2a", 0.3195, 0.9904, 0.6499], ["O", "2a", 0.3288, 0.6826, 0.7486]], "relaxed_in": "r²SCAN", "before_relaxation": {"source": "a guess, made by putting other elements into another crystal's structure, and relaxing or resizing it with learned potentials", "space_group": "P2_1", "cell": {"a": 5.32, "b": 7.968, "c": 7.98, "beta": 90.26}, "sites": [["Sr", "2a", 0.0009, 0, 0.4044], ["Sr", "2a", 0.015, 0.3224, 0.079], ["Ga", "2a", 0.4701, 0.5236, 0.8931], ["Ga", "2a", 0.4984, 0.6655, 0.2546], ["Si", "2a", 0.4523, 0.8074, 0.6082], ["O", "2a", 0.195, 0.0237, 0.1127], ["O", "2a", 0.2474, 0.3065, 0.3965], ["O", "2a", 0.2966, 0.3332, 0.8206], ["O", "2a", 0.2993, 0.5832, 0.0869], ["O", "2a", 0.3108, 0.7499, 0.432], ["O", "2a", 0.3208, 0.9898, 0.6506], ["O", "2a", 0.3284, 0.681, 0.7467]]}}, "notes_on_the_results": {"notes": ["Through its 8 O, Sr1 shares a face with 1 Sr, edges with 4 Sr, 1 Ga and 2 Si, and corners with 5 Ga and 2 Si. Through its 8 O, Sr2 shares a face with 1 Sr, edges with 4 Sr, 2 Ga and 1 Si, and corners with 6 Ga and 1 Si. Through its 4 O, Ga1 shares edges with 3 Sr, and corners with 3 Sr, 2 Ga (Ga–O–Ga 114 to 115°) and 1 Si. Through its 4 O, Ga2 shares corners with 8 Sr, 2 Ga (Ga–O–Ga 114 to 115°) and 2 Si. Through its 4 O, Si shares edges with 3 Sr, and corners with 3 Sr and 3 Ga.", "The formation energy is relative to fcc Sr (ferromagnetic in r²SCAN, unlike the real metal; the moments lower that metal by about 8 meV per Sr atom), α-Ga, diamond Si and O₂ molecules.", "The relaxed crystal is itself among the listed phases, one built by analogy with a form of Ca₂Ga₂SiO₇.", "No moments survive from a start with parallel spins.", "The band gap is indirect, from the zone-boundary point k = (0.5, 0, 0) to Γ. The least direct gap lies at Γ. Here k is in the reciprocal axes of the conventional cell."]}, "run_times": {"relaxation_and_ground_state": ["The learned potential PET-MAD, first guess at the structure, which DFT may not use (24 atoms): 16 s on 4 vCPUs (AMD EPYC).", "r²SCAN single point (24 atoms, 24 k-points, spin-polarised): 34 s on 4 vCPUs (AMD EPYC).", "r²SCAN single point (24 atoms, 126 k-points): 21 s on 16 vCPUs (AMD EPYC).", "r²SCAN relaxation (24 atoms, 24 k-points, 5 steps): 11 s on 16 vCPUs (AMD EPYC).", "r²SCAN single point with band energies, 2 runs (24 atoms, 24 k-points): 12 s (bands at 25 k-points) and 25 s (bands at 74 k-points) on 16 vCPUs (AMD EPYC).", "Together these used 22 vCPU-minutes."]}}